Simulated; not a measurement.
{"formula": "TaW", "space_group": "P4/nmm", "property": "surface energy and work function", "of": {"face": "(1 1 0)", "termination": "TaW, with TaW at 2.27 Å beneath it as cut"}, "method": {"name": "r²SCAN on a slab", "program": "dft", "known_error": "In our r²SCAN tests, work functions were 0.2 eV too low on average and up to 0.7 (37 faces of 16 crystals), and five elements' mean surface energies within 21% of measurement; compounds' are untested."}, "notes": ["The surface stress is rough: in our test on one face of a metal, it went from 0.8 to 1.9 N/m with the mesh and the thickness.", "The cut breaks 20.2 Ta–Ta (2.85 to 3.21 Å), 20.2 W–W (2.74 to 3.21 Å) and 13.5 Ta–W (2.80 Å) bonds per nm², for the two new faces together.", "The slab is bare and stoichiometric. A learned potential (PET-OMat) chose its cut and starting positions, from which r²SCAN relaxed it. A reconstruction may have been missed, and no other thickness was tried.", "The values leave out spin–orbit coupling."], "structure": {"origin_choice": 2, "cell": {"a": 3.208, "c": 6.541}, "sites": [["Ta", "2c", 0.25, 0.25, 0.1316], ["W", "2c", 0.25, 0.25, 0.6177]], "relaxed_in": "r²SCAN", "starting_structure": "a calculated one from the Alexandria database", "slab": {"atoms": 28, "thickness_A": 15.9, "surface_cell": {"a": 4.54, "b": 6.54, "gamma": 90.0}}}, "values": {"surface_energy_J_per_m2": 3.08, "work_function_eV": 4.79, "tensile_surface_stress_averaged_over_directions_N_per_m": 4.4, "outer_atoms_move_out_from_slab_middle_A": {"Ta": -0.01, "W": -0.09}}, "ground_state": {"method": "r²SCAN", "program": "dft", "energy_above_hull_meV_per_atom": 24, "magnetic_order": "none"}, "notes_on_the_results": {"notes": ["The remaining notes are on the crystal's structure and ground state.", "The crystal lies 24 meV per atom above another structure of this formula, one from OQMD in space group Imma."]}, "run_times": {"this_property": ["The learned potential PET-OMat, first guess at the structure, which DFT may not use (4 atoms): 7 s on 4 vCPUs (AMD EPYC).", "The learned potential PET-OMat, screening and relaxations of candidate slabs, 3 runs (at most 112 atoms): from 15 s (1 face) to 88 s (14 faces) on 16 vCPUs (AMD EPYC), summing to 2.0 min.", "r²SCAN relaxation in a fixed cell, 3 runs (cell with vacuum): from 16 s (20 atoms, 72 k-points, 7 steps) to 94 s (40 atoms, 36 k-points, 6 steps) on 16 vCPUs, summing to 3.0 min.", "r²SCAN relaxation in a fixed cell (8 atoms, 144 k-points, cell with vacuum, 5 steps): 25 s on 4 vCPUs (Intel Xeon).", "r²SCAN single point, 3 runs (cell with vacuum): from 39 s (20 atoms, 153 k-points) to 2.1 min (40 atoms, 85 k-points) on 16 vCPUs (Intel Xeon), summing to 3.8 min.", "r²SCAN single point, 5 runs: from 17 s (4 atoms, 2,890 k-points) to 44 s (8 atoms, 1,785 k-points) on 4 vCPUs (Intel Xeon), summing to 2.5 min.", "Together these used 2.6 vCPU-hours.", "These runs were for 4 cuts of its faces together."]}}